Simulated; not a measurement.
{"formula": "Y2TiZnAs2O2", "space_group": "P-4m2", "property": "magnetic ground state among collinear orders", "method": {"name": "r²SCAN", "program": "dft", "known_error": "On metals with no moment on V to Ni or in an f shell in our tests, it told rightly whether a magnet has a net moment or is an antiferromagnet in 4 of 7, gave moments to 7 of 18 that have no magnetic order, and made weak magnets' moments several times too large. Its competing phases and elements may have used any of our builds. Put on one zero, their energies agreed within 0.13 meV per atom in nine of ten, but about one magnetic run in fifty ended in another state."}, "notes": ["The moments are spins alone, and a site's is that within a sphere whose radius is about 0.4 of its atom's shortest bond."], "caution": "Some of these results are doubtful; see the notes after them.", "values": {"magnetic_order": "antiferromagnetic", "kind_of_order_is_decided_in_this_method": true, "net_moment_μB_per_formula_unit": 0.0, "site_moments_μB": {"Ti": [0.43, -0.43]}, "list_of_orders": [{"order": "the ground state's order (spins opposed in half of the Ti–Ti pairs at 3.95 Å and none at 8.84 Å)", "energy_meV_per_magnetic_atom": -5.2}, {"order": "spins opposed in half of the Ti–Ti pairs at 3.95 Å and all at 8.84 Å", "energy_meV_per_magnetic_atom": -3.4}, {"order": "no moments", "energy_meV_per_magnetic_atom": 0}]}, "structure": {"cell": {"a": 3.943, "c": 8.87}, "sites": [["Y", "2g", 0, 0.5, 0.3786], ["Ti", "1a", 0, 0, 0], ["Zn", "1b", 0.5, 0.5, 0], ["As", "2g", 0, 0.5, 0.8185], ["O", "1c", 0.5, 0.5, 0.5], ["O", "1d", 0, 0, 0.5]], "relaxed_in": "r²SCAN", "starting_structure": "a calculated one from the Open Quantum Materials Database"}, "ground_state": {"method": "r²SCAN", "program": "dft", "energy_above_hull_meV_per_atom": 108}, "notes_on_the_results": {"notes": ["By their coarse meshes of k-points, the list's energies can be several meV off.", "Spins are opposed in half of the Ti–Ti pairs at 3.94 Å and in all at 5.58 Å. The spins form alternating (100) layers, 3.9 Å apart. Only some starts reach its moments, and DFT often gives such a metal moments that the real one lacks, so this one's may not be real.", "This is the lowest state found from nine collinear starts. The list's distances and energies, per Ti, are from rougher runs with fewer k-points, on the structure relaxed from parallel spins. With the two compared states relaxed and with the full k-points, this state lies 6.6 meV per Ti below the state without moments."]}}